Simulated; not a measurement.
{"formula": "La2ONAt", "space_group": "C2/m", "property": "spin–orbit splittings at the band edges", "method": {"name": "r²SCAN with spin–orbit coupling", "program": "dft", "known_error": "In our tests on 11 semiconductors with no atom heavier than tellurium, r²SCAN's split-off energies were typically 5% under the measured ones (in Carrier and Wei, arXiv:cond-mat/0403409), while its gaps are usually too narrow, and its spin splittings have had only one test against measurement (Sakano et al., arXiv:1205.3005)."}, "notes": ["The bands, and so the gap, were made self-consistent with spin–orbit coupling, with no atom moved.", "The crystal has an inversion, which with time reversal keeps every level twofold, so no band's spins are split.", "Coordinates of k are in the reciprocal axes of the conventional cell.", "The remaining notes are on the crystal's structure and ground state.", "Nearly all the compounds of At from which the hull is built are copies of like elements' compounds, so a missing competing phase is likelier than usual.", "Spin–orbit coupling, left out unless a result names it, is strong in At. In our r²SCAN tests it raised four astatides' formation energies by 0.2 eV per At atom, lowered KAtF₄'s by as much, and narrowed the astatides' gaps by up to 0.9 eV.", "The gap in r²SCAN+rVV10 is typically 20 to 30% too narrow, by our tests."], "values": {"r²SCAN_gap_without_the_coupling_eV": 2.56, "r²SCAN_gap_with_the_coupling_eV": 2.57, "valence_top_at": "near k = (0, 0.52, 0)", "conduction_bottom_at": "Γ", "valence_spin_splitting_meV": 0, "valence_spin_splitting_coefficient_α_eV_Å": 0, "conduction_spin_splitting_meV": 0, "conduction_spin_splitting_coefficient_α_eV_Å": 0}, "structure": {"cell": {"a": 13.372, "b": 4.116, "c": 10.217, "beta": 118.44}, "sites": [["La", "4i", 0.0214, 0, 0.2781], ["La", "4i", 0.3482, 0, 0.9507], ["O", "4i", 0.1531, 0, 0.9344], ["N", "4i", 0.4659, 0, 0.8258], ["At", "4i", 0.3282, 0, 0.3752]], "relaxed_in": "r²SCAN+rVV10", "starting_structure": "a guess, made by putting other elements into another crystal's structure, with its cell estimated from like compounds, by learned potentials and a fit to DFT's volumes"}, "ground_state": {"method": "r²SCAN+rVV10", "program": "dft", "energy_above_hull_meV_per_atom": 0, "magnetic_order": "none"}, "notes_on_the_results": {"notes": ["Without the coupling, neither edge is a threefold level that lies clear of the other bands, so no split-off energy is given."]}, "run_times": {"this_property": ["r²SCAN single point, 2 runs (10 atoms): 16 s (36 k-points) and 43 s (144 k-points) on 4 vCPUs (Intel Xeon).", "r²SCAN single point with band energies, 2 runs (10 atoms, 36 k-points): 18 s (bands at 25 k-points) and 37 s (bands at 84 k-points) on 4 vCPUs (Intel Xeon).", "r²SCAN+SOC single point with band energies (10 atoms, 36 k-points, with a search for the band edges over many further k-points): 6.5 min on 16 vCPUs (Intel Xeon).", "Together these used 1.8 vCPU-hours."]}}